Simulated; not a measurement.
{"formula": "YInSi", "space_group": "Cmcm", "property": "Bader charges", "method": {"name": "r²SCAN, with Bader's analysis of the density", "program": "our DFT code", "known_error": "In our tests on over 100 crystals, our DFT code's and VASP's mean charges of an element differed by 0.01 e in the median, and by about 0.3 e at most, in perchlorates, where our DFT code's match a calculation with all the electrons."}, "notes": ["A Bader charge is not an oxidation state: in a salt it's usually smaller, and in an alloy it also counts how the atoms share the space.", "Our own script averages the atoms' charges, and gives any maximum of the density on a bond between two like atoms of a non-metal or metalloid to those atoms.", "Electrons between the atoms, as in an electride, count as an atom's unless the density has a maximum there."], "structure": {"cell": {"a": 4.213, "b": 17.087, "c": 3.794}, "sites": [["Y", "4c", 0, 0.0905, 0.25], ["In", "4c", 0, 0.287, 0.25], ["Si", "4c", 0, 0.4563, 0.25]], "relaxed_in": "r²SCAN", "starting_structure": "a calculated one from the Alexandria database"}, "values": {"mean_charges_e": {"Y": 1.55, "In": -0.37, "Si": -1.18}, "mean_basin_volumes_Å3": {"Y": 16.8, "In": 28.2, "Si": 23.3}}, "ground_state": {"method": "r²SCAN", "program": "our DFT code", "energy_above_hull_meV_per_atom": 78, "magnetic_order": "none"}, "run_times": {"this_property": ["Our DFT code, r²SCAN single point with Bader charges (6 atoms, 640 k-points): 23 s on 4 vCPUs (AMD EPYC)."]}}